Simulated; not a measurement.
{"formula": "Ni5Pd12Pt", "space_group": "C2/m", "property": "band gap", "method": {"name": "HSE06, without phonons or spin–orbit coupling", "program": "dft", "known_error": "In our tests HSE06 closed several narrow gaps, of up to 0.3 eV, and an optical one of 0.75 eV. A zero can also be false where the real crystal has a lower symmetry."}, "notes": ["The remaining notes are on the crystal's structure and ground state.", "r²SCAN can give a metal moments that are too large, or that the real one lacks, and can choose the wrong order."], "values": {"band_gap_eV": 0.0}, "structure": {"cell": {"a": 13.895, "b": 8.272, "c": 4.607, "beta": 107.53}, "sites": [["Ni", "2a", 0, 0, 0], ["Ni", "4i", 0.1655, 0, 0.4936], ["Ni", "4i", 0.3335, 0, 0.0064], ["Pd", "4g", 0, 0.3329, 0], ["Pd", "4h", 0, 0.1608, 0.5], ["Pd", "8j", 0.1663, 0.1594, 0.9963], ["Pd", "8j", 0.1695, 0.3377, 0.4979], ["Pt", "2d", 0, 0.5, 0.5]], "relaxed_in": "r²SCAN", "starting_structure": "a calculated one from the Alexandria database"}, "ground_state": {"method": "r²SCAN", "program": "dft", "energy_above_hull_meV_per_atom": 41, "band_gap_eV": 0.0, "band_gap_with_spin_orbit_eV": 0.0, "magnetic_order": "ferromagnetic"}, "notes_on_the_results": {"notes": ["Neither spin has a gap at the Fermi level in HSE06.", "HSE06's result is from a start with a U on the d or f orbitals (but none in the result), which ends 4 meV per atom below the usual start, with no atom moved."]}, "run_times": {"this_property": ["HSE06 single point with band energies, 2 runs (18 atoms, 60 k-points, bands at 14 k-points, spin-polarised): 5.3 to 7.3 min each on 16 vCPUs (Intel Xeon).", "HSE06 single point (18 atoms, 60 k-points, spin-polarised): 5.9 min on 16 vCPUs (Intel Xeon).", "Together these used 4.9 vCPU-hours."]}}